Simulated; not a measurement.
{"formula": "C4H10O", "space_group": "P1", "property": "refractive index and optical absorption", "method": {"name": "r²SCAN+rVV10 by independent particles, moved to HSE06's gap, without excitons, local fields, phonons or spin–orbit coupling", "program": "dft", "known_error": "In our tests on three crystals of molecules or rare-gas atoms the refractive index was 6 to 9% too high, partly because their relaxed cells are denser than the measured ones."}, "notes": ["The onsets rest on HSE06's gap, which is too narrow in such crystals, and leave out excitons, which lower a real edge and so take back much of that error, or reverse it. In our two tests, that gap lay 0.3 and 0.4 eV above the measured edge of absorption.", "Coordinates of k are in the reciprocal axes of the conventional cell.", "The remaining notes are on the crystal's structure and ground state.", "In a crystal of molecules, the gap in r²SCAN+rVV10 was typically 35 to 45% narrower than by G₀W₀ in our tests."], "caution": "The crystal's structure or ground state is in some doubt; see the notes after the results.", "values": {"refractive_index_at_long_wavelengths": 1.55, "electronic_permittivity": 2.39, "refractive_index_at_589_nm": 1.56, "refractive_index_at_589_nm_by_polarisation": {"at 42° from b": 1.54, "at 8° from a": 1.56, "at 51° from b": 1.57}, "birefringence_at_long_wavelengths": 0.024, "birefringence_at_589_nm": 0.024, "abbe_number": 76, "onset_of_direct_absorption_at_1_per_μm_eV": 7.7, "onset_above_band_gap_eV": 0.02, "onset_of_direct_absorption_at_10_per_μm_eV": 8.84, "direct_absorption_at_589_nm_per_μm": 0, "efficiency_of_an_ideal_solar_cell_0.5_μm_thick_by_direct_absorption_percent": 0.0}, "structure": {"cell": {"a": 5.001, "b": 5.438, "c": 8.696, "alpha": 79.42, "beta": 73.99, "gamma": 78.22}, "sites": [["C", "1a", 0, 0, 0], ["C", "1a", 0.0037, 0.8915, 0.5266], ["C", "1a", 0.2325, 0.2605, 0.3584], ["C", "1a", 0.2644, 0.0186, 0.4765], ["C", "1a", 0.4917, 0.3872, 0.3143], ["C", "1a", 0.4833, 0.4641, 0.7807], ["C", "1a", 0.7307, 0.1032, 0.9463], ["C", "1a", 0.7567, 0.3469, 0.8285], ["H", "1a", -0.0421, 0.842, 0.4213], ["H", "1a", 0.0308, 0.7189, 0.6114], ["H", "1a", 0.0631, 0.1502, 0.0443], ["H", "1a", 0.0456, 0.3927, 0.4097], ["H", "1a", 0.1714, 0.9422, 0.8969], ["H", "1a", 0.1975, 0.2144, 0.2487], ["H", "1a", 0.3116, 0.0617, 0.5836], ["H", "1a", 0.2999, 0.6552, 0.1739], ["H", "1a", 0.3155, 0.5118, 0.8869], ["H", "1a", 0.4478, 0.888, 0.4202], ["H", "1a", 0.4134, 0.3329, 0.7244], ["H", "1a", 0.5097, 0.4591, 0.4207], ["H", "1a", 0.5072, 0.637, 0.695], ["H", "1a", 0.558, 0.1415, 0.0523], ["H", "1a", 0.6809, 0.2477, 0.2784], ["H", "1a", 0.6768, 0.9598, 0.8912], ["H", "1a", 0.8199, 0.4827, 0.8849], ["H", "1a", 0.7979, 0.7271, 0.1384], ["H", "1a", 0.8187, 0.0181, 0.585], ["H", "1a", 0.9259, 0.3091, 0.7207], ["O", "1a", 0.4933, 0.588, 0.183], ["O", "1a", 0.9737, 0.7911, 0.1265]], "relaxed_in": "r²SCAN+rVV10", "starting_structure": "a measured one from the Crystallography Open Database"}, "ground_state": {"method": "r²SCAN+rVV10", "program": "dft", "energy_above_hull_meV_per_atom": 75, "magnetic_order": "none"}, "notes_on_the_results": {"notes": ["Every transition is moved up by 1.26 eV, which makes the least direct gap 7.69 eV, as in HSE06. That is also its band gap, to within 0.02 eV.", "The transition across r²SCAN+rVV10's least direct gap, at a point near k = (0.02, −0.2, 0.35), is weak: its Kane energy 2|p|²/m is 0.25 eV, as a mean over polarisations. The first transition at that point whose mean Kane energy is 1 eV or more lies 2.04 eV higher.", "Some polarisation reaches 1 per μm at 7.69 eV, and at 8.08 eV all of them do, a spread of 0.39 eV. The first polarisation lies nearly perpendicular to the ab plane and the last at 44° from b, 60° apart.", "Up to 15 eV, the mean ε₂, smoothed by 0.1 eV, has a peak of 3.7 at 13.9 eV.", "The remaining notes are on the crystal's structure and ground state.", "Its volume ends 8% smaller than in the measured structure from which it began. The calculation leaves out thermal and zero-point expansion.", "Another structure of this formula, in space group P-1, made of separate C₄H₁₀O molecules whose atoms are bonded differently, lies 18 meV per atom below the crystal."]}, "run_times": {"this_property": ["HSE06 single point with band energies (30 atoms, 32 k-points, bands at 6 k-points): 20 s on 16 vCPUs (AMD EPYC).", "r²SCAN+rVV10 single point with independent-particle optics (30 atoms, 90 k-points, 98 bands, k·p interpolation between the k-points): 27 s on 16 vCPUs (AMD EPYC).", "r²SCAN+rVV10 single point with independent-particle optics (30 atoms, 90 k-points, 1 k-point for the optics, 48 empty bands): 25 s on 16 vCPUs (AMD EPYC).", "Together these used 19 vCPU-minutes."]}}